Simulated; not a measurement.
{"formula": "CaCu8Sb4", "space_group": "I4/m", "property": "relaxed structure and formation energy", "method": {"name": "r²SCAN", "program": "dft", "known_error": "On compounds other than oxides and halides in our tests, it missed measured formation enthalpies by 0.06 eV per atom and volumes by 1.6% on average. Its competing phases and elements may have used any of our builds. Put on one zero, their energies agreed within 0.13 meV per atom in nine of ten, but about one magnetic run in fifty ended in another state."}, "notes": ["The values with spin–orbit coupling rest on a further run, with no atom moved. All the others leave it out.", "The hull is built from a list of measured and predicted phases of these elements, in the same method. Most of those were relaxed by a learned potential and then loosely by DFT, which in a few left the potential's cell as it was.", "In our tests the cohesive energies of 22 transition metals missed by 0.4 eV per atom on average, and a compound carries its elements' errors in proportion.", "The states at the Fermi level are averaged over about 0.1 eV.", "A label such as Cu1 counts that element's sites, in the structure's order.", "The formation energy is relative to fcc Ca, fcc Cu and rhombohedral Sb.", "Our list of phases has no other structure of this formula, so none was compared."], "structure": {"cell": {"a": 10.884, "c": 3.947}, "sites": [["Ca", "2a", 0, 0, 0], ["Cu", "8h", 0.021, 0.3849, 0], ["Cu", "8h", 0.2025, 0.6811, 0], ["Sb", "8h", 0.2599, 0.4383, 0]], "relaxed_in": "r²SCAN", "before_relaxation": {"source": "a guess, made by putting other elements into a known structure and scaling its cell", "space_group": "I4/m", "cell": {"a": 10.727, "c": 4.072}, "sites": [["Ca", "2a", 0, 0, 0], ["Cu", "8h", 0.0179, 0.3712, 0], ["Cu", "8h", 0.215, 0.672, 0], ["Sb", "8h", 0.242, 0.4289, 0]]}}, "values": {"formation_energy_eV_per_atom": -0.107, "energy_above_hull_meV_per_atom": 76, "cohesive_energy_eV_per_atom": 3.45, "band_gap_eV": 0.0, "states_at_fermi_level_per_eV_per_atom": 0.29, "unenhanced_sommerfeld_coefficient_mJ_per_K2_per_mol_of_atoms": 0.69, "density_g_per_cm3": 7.35, "volume_Å3_per_atom": 17.98, "magnetic_order": "none", "formation_energy_with_spin_orbit_eV_per_atom": -0.105, "band_gap_with_spin_orbit_eV": 0.0, "states_at_fermi_level_with_spin_orbit_per_eV_per_atom": 0.29, "dimensions_of_bonding": 3, "is_polar": false, "nearest_neighbours_Å": {"Cu–Cu": 2.54, "Cu–Sb": 2.64, "Ca–Sb": 3.34}, "neighbours": {"Ca": "8 Sb at 3.34 Å [cube]", "Cu1": "8 Cu at 2.54 to 2.80 Å and 3 Sb (1 at 2.66 and 2 at 2.68 Å)", "Cu2": "5 Cu (1 at 2.54, 2 at 2.69 and 2 at 2.80 Å) and 4 Sb (2 at 2.64, 1 at 2.65 and 1 at 2.72 Å)", "Sb": "7 Cu at 2.64 to 2.72 Å and 2 Ca at 3.34 Å"}, "shortest_distances_of_other_pairs_Å": {"Sb–Sb": 3.82, "Ca–Ca": 3.95}, "lowest_mixture_of_other_formulas": [{"formula": "Cu", "share_of_atoms": 0.538}, {"formula": "CaCuSb", "space_group": "P6_3/mmc", "share_of_atoms": 0.231, "formation_energy_eV_per_atom": -0.791, "structure_is_from": "the Materials Project"}, {"formula": "Sb", "share_of_atoms": 0.231}], "energy_above_that_mixture_meV_per_atom": 76}, "notes_on_the_results": {"notes": ["DFT reaches this structure both by itself and after a learned potential has taken the relaxation's first steps. No distortion of lower symmetry was looked for, except any that an order of spins or orbitals brings, so the crystal may be unstable against one.", "No lower state came from starting with parallel spins."]}, "run_times": {"relaxation_and_ground_state": ["The learned potential PET-MAD, first guess at the structure, which DFT may not use (13 atoms): 12 s on 4 vCPUs (AMD EPYC).", "r²SCAN single point, 5 runs (13 atoms): from 15 s (160 k-points, light settings) to 27 s (160 k-points, spin-polarised, light settings) on 4 vCPUs, summing to 1.7 min.", "r²SCAN single point (13 atoms, 375 k-points): 13 s on 16 vCPUs (Intel Xeon).", "r²SCAN relaxation, 3 runs (13 atoms): from 6 s (81 k-points, 5 steps) to 10 s (375 k-points, 4 steps) on 16 vCPUs, summing to 25 s.", "r²SCAN single point with band energies (13 atoms, 180 k-points, bands at 166 k-points): 15 s on 16 vCPUs (AMD EPYC).", "r²SCAN single point with density of states (13 atoms, 81 k-points, 648-point k-mesh for the density of states): 8 s on 16 vCPUs (AMD EPYC).", "r²SCAN+SOC single point with density of states (13 atoms, 81 k-points, 648-point k-mesh for the density of states): 25 s on 16 vCPUs (AMD EPYC).", "Together these used 31 vCPU-minutes."]}}